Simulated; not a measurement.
{"formula": "Cs2H2SiP4O14", "space_group": "P-1", "property": "surface energy and band edges", "of": {"face": "(1 0 -1)", "termination": "H (out of HP), with O at 0.35 Å, Cs at 1.02 Å, O at 1.56 Å, P (out of HP) at 1.65 Å and O at 1.74 Å beneath it as cut"}, "method": {"name": "r²SCAN on a slab, with HSE06 for the band edges that are marked so", "program": "dft", "known_error": "In our tests on ten faces, ionisation energies were on average 0.4 eV off in HSE06 and 0.8 in r²SCAN, and up to 1.1 and 1.7 too low (MgO), and seven faces' affinities 0.3 and 0.4 eV off on average, and up to 0.9 and 1.2; the surface energy is untested."}, "notes": ["The band edges are the crystal's own, and leave out the face's states in the gap.", "The cut isn't flat, but goes round some atoms.", "The slab is bare and stoichiometric. A learned potential (PET-OMat) chose its cut and starting positions, from which r²SCAN relaxed it, with its middle held. A reconstruction may have been missed.", "The remaining notes are on the crystal's structure and ground state.", "The gap in r²SCAN is typically 20 to 30% too narrow, by our tests."], "caution": "Some of these results are doubtful; see the notes after them.", "structure": {"cell": {"a": 9.153, "b": 9.254, "c": 9.542, "alpha": 94.78, "beta": 111.03, "gamma": 112.84}, "sites": [["Cs", "2i", 0.2876, 0.2595, 0.4631], ["Cs", "2i", 0.3072, 0.6716, 0.7814], ["H", "2i", 0.0221, 0.753, 0.3706], ["H", "2i", 0.4229, 0.0674, 0.8131], ["Si", "1a", 0, 0, 0], ["Si", "1c", 0, 0.5, 0], ["P", "2i", 0.1909, 0.1223, 0.8007], ["P", "2i", 0.2061, 0.6525, 0.3527], ["P", "2i", 0.2562, 0.8588, 0.1422], ["P", "2i", 0.2601, 0.3557, 0.0635], ["O", "2i", 0.0673, 0.1464, 0.6644], ["O", "2i", 0.0823, 0.6828, 0.4153], ["O", "2i", 0.0973, 0.517, 0.201], ["O", "2i", 0.1051, 0.9942, 0.8757], ["O", "2i", 0.1395, 0.4238, 0.9664], ["O", "2i", 0.1397, 0.9408, 0.1403], ["O", "2i", 0.1501, 0.2029, 0.1003], ["O", "2i", 0.1548, 0.6963, 0.0195], ["O", "2i", 0.3041, 0.8161, 0.3082], ["O", "2i", 0.3121, 0.0781, 0.7482], ["O", "2i", 0.3154, 0.2869, 0.9375], ["O", "2i", 0.3347, 0.6205, 0.4749], ["O", "2i", 0.4224, 0.4698, 0.1988], ["O", "2i", 0.4225, 0.964, 0.1335]], "relaxed_in": "r²SCAN", "starting_structure": "a measured one from the Crystallography Open Database", "slab": {"atoms": 138, "thickness_A": 22.5, "surface_cell": {"a": 9.25, "b": 10.59, "gamma": 114.2}}}, "values": {"surface_energy_J_per_m2": 0.18, "ionisation_energy_eV": 6.54, "electron_affinity_eV": 0.5, "ionisation_energy_hse06_eV": 7.41, "electron_affinity_hse06_eV": 0.28, "filled_surface_states_above_valence_top_eV": 0.11, "tensile_surface_stress_averaged_over_directions_N_per_m": 0.3, "outer_atoms_move_out_from_slab_middle_A": {"H": -1.06}}, "ground_state": {"method": "r²SCAN", "program": "dft", "energy_above_hull_meV_per_atom": 0, "magnetic_order": "none"}, "notes_on_the_results": {"notes": ["Relaxing moves H atoms by up to 1.2 Å, so the values are of a face that has rearranged, and may no longer end as it was cut.", "The gap is wider than any in our tests, so the band edges may be off by more than in those.", "The cut breaks 13.4 Cs–O (3.10 to 3.50 Å) bonds per nm², besides 4.5 Cs–O (3.67 to 3.79 Å) and 2.2 H–O (1.47 Å) contacts, for the two new faces together."]}, "run_times": {"this_property": ["The learned potential PET-OMat, first guess at the structure, which DFT may not use (46 atoms): 14 s on 4 vCPUs (AMD EPYC).", "The learned potential PET-OMat, screening and relaxations of candidate slabs, 4 runs: from 5.3 min (at most 128 atoms, 1 face) to 25 min (at most 200 atoms, 6 faces) on 16 vCPUs, summing to 46 min.", "r²SCAN relaxation in a fixed cell, 8 runs (4 k-points, cell with vacuum): from 30 s (92 atoms, 8 steps) to 86 s (138 atoms, 10 steps) on 16 vCPUs, summing to 7.0 min.", "r²SCAN single point, 15 runs: from 8 s (46 atoms, 3×3×3 k-mesh) to 95 s (138 atoms, 9 k-points, cell with vacuum) on 16 vCPUs, summing to 9.1 min.", "r²SCAN single point with band energies, 6 runs: from 5 s (46 atoms, 8 k-points, bands at 1 k-point) to 78 s (138 atoms, 9 k-points, bands at 14 k-points, cell with vacuum) on 16 vCPUs, summing to 5.2 min.", "HSE06 single point with band energies (46 atoms, 8 k-points, bands at 1 k-point): 27 s on 32 vCPUs (Intel Xeon).", "HSE06 single point, 4 runs (92 atoms, 4 k-points, cell with vacuum): 61 to 83 s each on 16 vCPUs (AMD EPYC), summing to 4.8 min.", "Together these used 19 vCPU-hours.", "These runs were for 4 cuts of its faces together."]}}